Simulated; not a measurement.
{"material": "amorphous SiO₂/largely crystalline HfO₂ with an oxide layer of 50% Sn and 50% Sr", "family": "dipole layers between amorphous silica and largely crystalline hafnia", "design": {"dopant": "Sr", "codopant": "Sn", "share": 50}, "added_cations_1e14_per_cm2": {"Sn": 3.63, "Sr": 3.63}, "method": "Learned potentials made this structure. NEP89 quenched the two films, and PET-MAD relaxed them, and then, with every mass set to 25 u, melted the middle of the stack at 5000 K, held it at 3200 K for 4.5 ps, cooled it to 1400 K in 9 ps and then to 100 K, and relaxed it. r²SCAN at 500 eV (PAW, Γ point, dipole correction) then relaxed it for up to 12 steps, towards 0.12 eV/Å. Atoms tagged 0 stayed where the potentials put them, and those tagged 2 moved as one body. The undoped stacks' and crystalline oxides' values were calculated beforehand in the DFT code, with the same PAW files. A threshold shift is the vacuum step of a blank, which is the same stack with a layer of HfO₂, less this stack's.", "check_against_measurements": "This method missed its check: for six elements, differences between mean shifts were 0.32 V off, where 0.25 was allowed and predicting no change gives 0.44. That supports a large change's direction, and not its size. The other quantities are unchecked. No measured shift was compared for Sn. Measured with Sr alone, in other stacks: the most negative of five caps of unknown dose (Kirsch et al., Applied Physics Letters, 2008), whose shifts were 0.25 to 0.6 V in size (Sivasubramani et al., VLSI Symposium 2007).", "limits": "There is no silicon channel, gate metal or fixed charge, and the layer was put at the interface by hand. The potentials have no explicit long-range electrostatics. PET-MAD's energies favour large dipoles more than r²SCAN's do, so it probably exaggerates differences between layers. The slab's free faces can set its gap. The melt's height is fixed by an assumed volume for each oxide, which the added thickness mostly repeats.", "note": "This is one small glass. Its step scatters from glass to glass by 0.6 to 1.2 V, depending on the layer, so only the mean of many is a prediction. A state's shares are as the DFT code divides it among the atoms, and another division would give other shares.", "zero_of_the_shifts": "The blank only adds HfO₂ to HfO₂, which should shift nothing, yet its vacuum step lies 0.26 ± 0.05 V from that of the stack with no layer, for an unknown cause. So the zero of these shifts is unsure by about that much, and those from the blank were mostly more negative than the measured ones.", "threshold_shift_of_all_cells_V": {"mean": -0.624, "standard_error": 0.077, "cells": 123, "mean_from_the_stack_with_no_layer": -0.378}, "r2SCAN": {"vacuum_step_hafnia_less_silica_eV": -0.719, "slab_gap_eV": 3.165, "highest_filled_state_shares": {"O": 0.94, "Si": 0.05, "Hf": 0.0, "Sr": 0.01, "Sn": 0.0}, "lowest_empty_state_shares": {"O": 0.6, "Si": 0.01, "Hf": 0.07, "Sr": 0.04, "Sn": 0.29}, "threshold_shift_V": -0.571, "largest_force_left_eV_per_angstrom": 0.101, "dopants": {"Sn": {"effective_coordination_number": 4.75, "oxygen_bond_angstrom": 2.036, "share_of_its_oxygens_on_Si": 0.06, "share_of_its_oxygens_on_Hf": 0.81}, "Sr": {"effective_coordination_number": 5.52, "oxygen_bond_angstrom": 2.575, "share_of_its_oxygens_on_Si": 0.5, "share_of_its_oxygens_on_Hf": 0.45}}, "Si_O_Si_bridges": 47, "oxygens_on_one_Si": 4, "O_O_bonds": 0}, "structure_from_the_learned_potentials": {"cell_angstrom": [10.5, 10.5, 29.0], "elements": "O O O Si O Si Si Si Si O O O Si O O Si O O Si O Si O O Si O Si O Si O Si O O O O O Si O O Si O Si O O O O O O Si O O O O O O O Si O Si Si Si Si O Si O O O O O Si O O O O Hf O Hf Hf O O O O O O O O O Hf Hf O O O Hf O Hf O O O O Hf O Hf O O O Hf O Hf Hf O O O O Hf Hf Hf O Hf Hf O Hf O O O Hf Hf Hf O O O Hf O Hf O O O O O O O O Hf O O O O Sr Sr O O O Sn O O O Sn O Sr Sn O O O Sr O Sn", "tags": "10100111100101111100001100001000111111010101001000010001111010110101010022122122122221112121112222212211211121221221111211112212122111212111122211111111111111111111", "positions_angstrom": [[2.971, 5.192, 10.077], [8.64, 5.703, 7.482], [1.994, 9.706, 9.011], [5.654, 4.928, 6.672], [6.681, 10.021, 8.782], [5.77, 0.802, 9.046], [0.64, 4.075, 11.805], [2.097, 6.947, 11.914], [1.673, 4.89, 9.233], [6.353, 4.644, 8.119], [8.553, 8.902, 7.364], [1.088, 2.632, 12.389], [1.719, 0.686, 8.463], [8.109, 0.977, 11.952], [6.028, 7.449, 14.99], [9.154, 10.356, 11.343], [4.354, 0.599, 9.638], [0.104, 0.389, 11.675], [2.967, 1.622, 5.894], [2.766, 3.223, 5.583], [8.082, 9.222, 8.861], [2.188, 3.916, 7.952], [7.924, 7.813, 9.661], [1.607, 1.187, 11.573], [8.873, 7.211, 5.335], [7.969, 4.474, 8.329], [9.904, 9.843, 5.323], [2.728, 4.519, 6.537], [8.056, 6.161, 11.75], [0.227, 0.651, 5.864], [0.451, 7.987, 6.705], [4.494, 1.259, 5.401], [5.6, 1.448, 12.648], [9.061, 10.183, 9.723], [8.324, 4.408, 9.872], [2.702, 8.322, 9.333], [1.61, 1.522, 9.879], [6.184, 7.788, 11.621], [8.563, 2.838, 5.941], [3.274, 1.848, 11.78], [8.208, 5.837, 5.911], [6.497, 1.918, 10.092], [2.876, 1.287, 7.488], [8.804, 5.243, 16.639], [8.455, 3.114, 7.555], [5.592, 3.574, 5.807], [2.876, 6.656, 14.75], [9.53, 8.482, 6.151], [0.432, 0.506, 7.48], [6.58, 5.996, 5.864], [1.726, 0.815, 5.202], [1.746, 7.627, 10.49], [4.114, 5.325, 6.798], [0.811, 6.047, 8.491], [7.326, 1.817, 5.526], [7.739, 7.677, 11.272], [4.671, 9.641, 12.356], [4.044, 0.67, 12.653], [4.671, 8.276, 11.492], [1.43, 6.865, 7.239], [6.808, 1.914, 11.696], [1.761, 5.754, 6.088], [8.235, 4.59, 11.465], [0.607, 4.102, 10.19], [8.563, 4.352, 5.256], [3.694, 7.16, 12.194], [5.712, 1.647, 7.64], [4.196, 8.374, 9.951], [5.797, 2.002, 6.069], [8.633, 8.883, 11.94], [2.737, 7.598, 7.869], [9.898, 2.016, 5.56], [8.216, 3.137, 21.985], [9.69, 10.136, 23.369], [6.824, 10.164, 17.754], [9.691, 3.136, 23.369], [1.852, 8.386, 22.266], [1.692, 3.328, 17.914], [0.485, 4.884, 23.737], [2.965, 6.636, 21.982], [9.724, 1.694, 19.164], [5.686, 6.638, 21.788], [8.544, 1.388, 23.798], [3.293, 4.886, 23.796], [8.214, 6.639, 21.986], [1.79, 4.859, 20.107], [3.04, 4.758, 18.332], [7.885, 6.694, 15.565], [0.485, 8.387, 23.74], [6.846, 8.229, 20.151], [5.685, 10.136, 21.788], [10.278, 9.734, 16.5], [4.423, 5.018, 19.784], [8.244, 5.263, 18.51], [0.439, 3.136, 21.781], [5.734, 1.386, 23.745], [2.968, 3.136, 21.981], [8.545, 8.388, 23.798], [4.439, 3.135, 23.372], [9.842, 4.669, 19.503], [7.103, 1.388, 22.273], [3.292, 1.387, 23.795], [7.228, 3.412, 18.03], [1.231, 8.387, 20.147], [7.104, 4.887, 22.272], [4.108, 6.208, 17.266], [5.372, 6.838, 19.638], [0.525, 10.252, 19.651], [0.436, 10.135, 21.782], [6.956, 4.949, 20.132], [0.437, 6.637, 21.783], [8.546, 4.889, 23.797], [2.255, 9.366, 14.353], [7.101, 8.388, 22.275], [1.854, 4.885, 22.266], [1.672, 1.34, 20.134], [0.485, 6.52, 19.697], [7.773, 8.551, 18.426], [9.344, 9.824, 18.568], [4.436, 10.136, 23.372], [9.246, 7.086, 18.923], [1.694, 6.467, 18.07], [6.792, 1.761, 16.04], [0.603, 3.04, 19.578], [1.853, 1.387, 22.265], [9.69, 6.637, 23.369], [1.363, 9.673, 17.857], [5.734, 4.886, 23.742], [3.759, 0.59, 14.301], [4.437, 6.635, 23.372], [5.689, 3.136, 21.787], [5.844, 3.29, 19.688], [6.775, 6.743, 17.988], [0.978, 0.129, 15.096], [3.292, 8.386, 23.794], [4.004, 8.099, 19.089], [0.485, 1.387, 23.737], [4.567, 3.161, 18.07], [9.297, 6.465, 14.279], [6.912, 1.631, 19.938], [7.975, 1.29, 18.005], [2.964, 10.137, 21.982], [8.213, 10.137, 21.985], [5.733, 8.386, 23.747], [9.318, 1.018, 16.482], [3.987, 3.002, 9.758], [5.786, 10.0, 15.378], [6.488, 4.951, 15.423], [2.315, 10.402, 12.462], [7.152, 3.511, 12.06], [5.718, 3.328, 16.387], [8.578, 8.435, 16.375], [9.577, 4.174, 12.288], [3.549, 9.077, 15.979], [2.779, 8.082, 17.495], [4.038, 4.002, 15.51], [2.127, 2.492, 15.22], [4.628, 6.026, 15.312], [0.928, 8.105, 15.706], [0.718, 4.413, 14.93], [1.419, 5.458, 12.321], [9.018, 3.477, 14.884], [1.315, 7.812, 13.102], [0.824, 6.348, 14.59]]}, "structure_after_r2SCAN": {"cell_angstrom": [10.5, 10.5, 29.0], "elements": "O O O Si O Si Si Si Si O O O Si O O Si O O Si O Si O O Si O Si O Si O Si O O O O O Si O O Si O Si O O O O O O Si O O O O O O O Si O Si Si Si Si O Si O O O O O Si O O O O Hf O Hf Hf O O O O O O O O O Hf Hf O O O Hf O Hf O O O O Hf O Hf O O O Hf O Hf Hf O O O O Hf Hf Hf O Hf Hf O Hf O O O Hf Hf Hf O O O Hf O Hf O O O O O O O O Hf O O O O Sr Sr O O O Sn O O O Sn O Sr Sn O O O Sr O Sn", "tags": "10100111100101111100001100001000111111010101001000010001111010110101010022122122122221112121112222212211211121221221111211112212122111212111122211111111111111111111", "positions_angstrom": [[2.988, 5.215, 10.039], [8.64, 5.703, 7.482], [2.053, 9.734, 9.017], [5.654, 4.928, 6.672], [6.681, 10.021, 8.782], [5.821, 0.831, 9.057], [0.645, 4.171, 11.808], [2.212, 6.938, 11.855], [1.676, 4.894, 9.224], [6.353, 4.644, 8.119], [8.553, 8.902, 7.364], [1.032, 2.711, 12.381], [1.719, 0.686, 8.463], [8.102, 0.935, 11.943], [6.102, 7.658, 14.713], [9.194, 10.375, 11.31], [4.447, 0.667, 9.769], [0.102, 0.502, 11.622], [2.967, 1.622, 5.894], [2.766, 3.223, 5.583], [8.082, 9.222, 8.861], [2.188, 3.916, 7.952], [7.955, 7.812, 9.659], [1.58, 1.342, 11.484], [8.873, 7.211, 5.335], [7.969, 4.474, 8.329], [9.904, 9.843, 5.323], [2.728, 4.519, 6.537], [7.89, 6.188, 11.761], [0.227, 0.651, 5.864], [0.451, 7.987, 6.705], [4.494, 1.259, 5.401], [5.594, 1.419, 12.453], [9.067, 10.199, 9.696], [8.333, 4.456, 9.87], [2.75, 8.341, 9.319], [1.583, 1.597, 9.808], [6.265, 8.082, 11.619], [8.563, 2.838, 5.941], [3.244, 2.069, 11.701], [8.208, 5.837, 5.911], [6.635, 1.962, 10.003], [2.876, 1.287, 7.488], [8.941, 5.466, 16.313], [8.455, 3.114, 7.555], [5.592, 3.574, 5.807], [2.939, 6.836, 14.869], [9.53, 8.482, 6.151], [0.432, 0.506, 7.48], [6.58, 5.996, 5.864], [1.726, 0.815, 5.202], [1.813, 7.63, 10.456], [4.114, 5.325, 6.798], [0.811, 6.047, 8.491], [7.326, 1.817, 5.526], [7.779, 7.733, 11.271], [4.494, 9.606, 12.504], [3.994, 0.793, 12.469], [4.699, 8.328, 11.516], [1.43, 6.865, 7.239], [6.864, 1.922, 11.615], [1.761, 5.754, 6.088], [8.219, 4.644, 11.458], [0.611, 4.142, 10.195], [8.563, 4.352, 5.256], [3.831, 7.068, 12.124], [5.712, 1.647, 7.64], [4.233, 8.436, 9.964], [5.797, 2.002, 6.069], [8.763, 8.881, 11.91], [2.737, 7.598, 7.869], [9.898, 2.016, 5.56], [8.275, 3.371, 21.604], [9.749, 10.37, 22.988], [6.876, 10.402, 17.418], [9.75, 3.37, 22.989], [1.911, 8.62, 21.885], [1.795, 3.519, 17.573], [0.545, 5.118, 23.356], [3.024, 6.87, 21.601], [9.803, 1.923, 18.848], [5.746, 6.872, 21.407], [8.604, 1.621, 23.417], [3.352, 5.12, 23.415], [8.273, 6.873, 21.605], [1.866, 5.077, 19.749], [3.169, 4.925, 18.031], [7.974, 6.916, 15.278], [0.544, 8.62, 23.359], [6.868, 8.412, 19.745], [5.744, 10.37, 21.408], [10.292, 10.022, 16.159], [4.48, 5.169, 19.536], [8.352, 5.518, 18.166], [0.498, 3.369, 21.401], [5.793, 1.619, 23.364], [3.027, 3.37, 21.6], [8.604, 8.622, 23.417], [4.498, 3.369, 22.991], [9.939, 4.916, 19.148], [7.162, 1.621, 21.892], [3.351, 1.621, 23.414], [7.316, 3.647, 17.674], [1.316, 8.634, 19.723], [7.163, 5.121, 21.891], [4.551, 6.145, 17.136], [5.437, 6.993, 19.157], [0.555, 10.548, 19.308], [0.495, 10.369, 21.402], [7.013, 5.209, 19.731], [0.496, 6.87, 21.402], [8.605, 5.122, 23.416], [2.363, 9.543, 14.127], [7.16, 8.621, 21.894], [1.914, 5.118, 21.885], [1.751, 1.589, 19.775], [0.598, 6.753, 19.323], [7.85, 8.794, 18.076], [9.38, 10.104, 18.22], [4.495, 10.369, 22.992], [9.367, 7.344, 18.565], [1.866, 6.648, 17.707], [6.88, 1.985, 15.71], [0.682, 3.279, 19.222], [1.912, 1.62, 21.885], [9.749, 6.87, 22.988], [1.413, 10.062, 17.521], [5.793, 5.119, 23.361], [3.711, 0.83, 14.114], [4.496, 6.868, 22.991], [5.748, 3.369, 21.407], [5.917, 3.52, 19.335], [6.96, 6.997, 17.537], [0.985, 0.284, 14.724], [3.351, 8.62, 23.413], [4.053, 8.273, 18.666], [0.544, 1.621, 23.356], [4.647, 3.284, 17.752], [9.454, 6.784, 14.047], [7.008, 1.86, 19.589], [8.016, 1.513, 17.704], [3.023, 10.37, 21.601], [8.273, 10.371, 21.604], [5.792, 8.62, 23.366], [9.419, 1.347, 16.173], [4.086, 3.103, 9.704], [5.828, 10.225, 15.066], [6.618, 5.135, 15.092], [2.359, 10.538, 12.2], [7.199, 3.498, 12.038], [5.8, 3.546, 16.075], [8.64, 8.722, 16.015], [9.585, 4.335, 12.274], [3.629, 9.34, 15.752], [2.692, 8.429, 17.207], [4.138, 4.203, 15.183], [2.192, 2.664, 15.062], [4.766, 6.217, 15.118], [1.035, 8.334, 15.611], [0.769, 4.586, 14.785], [1.497, 5.503, 12.278], [9.083, 3.515, 14.777], [1.506, 7.886, 13.013], [0.899, 6.524, 14.552]]}, "run_times": ["melt and quench of 2 cells with the learned potential PET-MAD, 64 runs (164 atoms): 2,154 to 6,388 s each on 4 vCPUs (AMD EPYC, Intel Xeon).", "r²SCAN relaxation, 127 runs (164 atoms): 113 to 1,072 s each on 16 vCPUs (AMD EPYC, Intel Xeon).", "HSE06 single point, 3 runs (164 atoms): 432 to 1,224 s each on 16 vCPUs (AMD EPYC, Intel Xeon)."]}